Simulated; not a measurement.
{"formula": "K2TlGa3F12", "space_group": "R-3m", "property": "relaxed structure and formation energy", "method": {"name": "r²SCAN", "program": "our DFT code", "known_error": "On oxides and halides in our tests, it missed measured formation enthalpies by 0.07 eV per atom and volumes by 1% on average. Its competing phases and elements may have used any of our builds. Put on one zero, their energies agreed within 0.13 meV per atom in nine of ten, but about one magnetic run in fifty ended in another state."}, "notes": ["A learned potential took the relaxation's first steps, and DFT finished it. No distortion of lower symmetry was looked for, except any that an order of spins or orbitals brings, so the crystal may be unstable against one.", "The values with spin–orbit coupling rest on a further run, with no atom moved. All the others leave it out. In our tests on six compounds, our DFT code and VASP differed by 0.01 eV per atom on average in the coupling's effect on the formation energy.", "The hull is built from a list of measured and predicted phases of these elements, in the same method. Most of those were relaxed by a learned potential and then loosely by DFT, which in a few left the potential's cell as it was.", "Without spin–orbit coupling, which lowers free atoms of Tl, Pb, Bi and Po, the cohesive energy is too high.", "A label such as F1 counts that element's sites, in the structure's order.", "The formation energy is relative to bcc K, hcp Tl, α-Ga and F₂ molecules.", "Our list of phases has no other structure of this formula, so none was compared.", "Without spin–orbit coupling, the gap in r²SCAN of a halide of Tl or Pb is typically about 10% too narrow."], "structure": {"cell": {"a": 7.319, "c": 17.86}, "sites": [["K", "6c", 0, 0, 0.3752], ["Tl", "3a", 0, 0, 0], ["Ga", "9d", 0.5, 0, 0.5], ["F", "18h", 0.1282, 0.8718, 0.1488], ["F", "18h", 0.1374, 0.8626, 0.7335]], "relaxed_in": "r²SCAN", "before_relaxation": {"source": "a calculated one from the Alexandria database", "space_group": "R-3m", "cell": {"a": 7.462, "c": 18.184}, "sites": [["K", "6c", 0, 0, 0.3732], ["Tl", "3a", 0, 0, 0], ["Ga", "9d", 0.5, 0, 0.5], ["F", "18h", 0.1284, 0.8716, 0.1493], ["F", "18h", 0.1389, 0.8611, 0.7337]]}}, "values": {"formation_energy_eV_per_atom": -2.867, "energy_above_hull_meV_per_atom": 30, "cohesive_energy_eV_per_atom": 4.14, "band_gap_eV": 5.02, "gap_is_direct": false, "least_direct_gap_eV": 5.2, "density_g_per_cm3": 4.33, "volume_Å3_per_atom": 15.35, "magnetic_order": "none", "formation_energy_with_spin_orbit_eV_per_atom": -2.856, "band_gap_with_spin_orbit_eV": 4.99, "least_direct_gap_with_spin_orbit_eV": 5.13, "dimensions_of_bonding": 3, "is_polar": false, "nearest_neighbours_Å": {"Ga–F": 1.82, "K–F": 2.61, "Tl–F": 2.76}, "neighbours": {"K": "6 F (3 at 2.61 and 3 at 3.23 Å) [distorted KF₆ trigonal prism; 9 more F at 3.64 to 3.71 Å]", "Tl": "12 F (6 at 2.76 and 6 at 3.11 Å)", "Ga": "6 F (2 at 1.82 and 4 at 1.94 Å) [GaF₆ octahedron]", "F1": "2 Ga at 1.94 Å (141° apart), 1 Tl at 3.11 Å and 1 K at 3.23 Å", "F2": "1 Ga at 1.82 Å, 1 K at 2.61 Å and 1 Tl at 2.76 Å"}, "shortest_distances_of_other_pairs_Å": {"Tl–Ga": 3.65, "Ga–Ga": 3.66}, "lowest_mixture_of_other_formulas": [{"formula": "KGaF4", "space_group": "Pnma", "share_of_atoms": 0.667, "formation_energy_eV_per_atom": -3.027, "structure_is_from": "the Materials Project"}, {"formula": "TlGaF4", "space_group": "C2/c", "share_of_atoms": 0.333, "formation_energy_eV_per_atom": -2.636, "structure_is_by_analogy": true}], "energy_above_that_mixture_meV_per_atom": 30}, "notes_on_the_results": {"notes": ["Through its 12 F, Tl shares faces with 6 Ga. Through its 6 F, Ga shares faces with 2 Tl, and corners with 4 Ga (Ga–F–Ga 141°). That count leaves out K.", "No moments survive from a start with parallel spins.", "The band gap is indirect, from a point near k = (0.24, 0.38, 1) to Γ. The least direct gap lies at the zone-boundary point k = (0, 0, 1.5). Here k is in the reciprocal axes of the conventional cell."]}, "run_times": {"relaxation_and_ground_state": ["The learned potential PET-MAD, first guess at the structure, which DFT may not use (18 atoms): 10 s on 4 vCPUs (Intel Xeon).", "Our DFT code, r²SCAN single point, 2 runs (18 atoms): 6 s (3×3×3 k-mesh) and 19 s (50 k-points, spin-polarised) on 4 vCPUs (Intel Xeon).", "Our DFT code, r²SCAN relaxation (18 atoms, 50 k-points, 7 steps): 29 s on 4 vCPUs (Intel Xeon).", "Our DFT code, r²SCAN relaxation (18 atoms, 5×5×5 k-mesh, 2 steps): 8 s on 16 vCPUs (Intel Xeon).", "Our DFT code, r²SCAN single point with band energies, 2 runs (18 atoms, 50 k-points): 21 s (bands at 12 k-points) and 22 s (bands at 33 k-points) on 4 vCPUs (Intel Xeon).", "Our DFT code, r²SCAN+SOC single point with band energies (18 atoms, 3×3×3 k-mesh, bands at 11 k-points): 10 s on 16 vCPUs (Intel Xeon).", "Together these used 12 vCPU-minutes."]}}